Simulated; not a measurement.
{"conductor": "W (bcc)", "space_group": "Im-3m (229)", "shape": "a free-standing (110) film", "atoms_in_the_bare_cut's_repeat": "W4", "nominal_thickness_nm_at_r²SCAN's_lattice": 0.9, "series": ["The (110) films of W (bcc)"], "about": "The ballistic conductance counts the channels that are open along the current, with the atoms at rest. It's the most that this perfect periodic structure could pass, with ideal contacts, and isn't a resistivity: a real line conducts far less once it's longer than a mean free path, and roughness can scatter its surface's states most.", "method": "Plane-wave PAW DFT in VASP, in r²SCAN, PBEsol, RPBE and PBEsol+SOC, at 450 eV, with the datasets W_sv, about 15 Å of vacuum and no dipole correction. The structure is r²SCAN's, and in PBEsol and RPBE it's scaled evenly to that method's own bulk volume, without being relaxed again. PBEsol+SOC adds spin–orbit coupling to PBEsol's converged potential, without further self-consistency. The self-consistent run, which gives the work function, has a Gaussian smearing of 0.06 eV, and k-points that span 60 Å or more. In its fixed potential we took the bands and their slopes at 963 k-points in r²SCAN, on a mesh that is 2 times as fine near the Fermi level. Our own script then continued each level linearly across its cell of that mesh, found the chemical potential at 300 K, and averaged the number of open channels over the electrons' energies. The bulk's values are calculated likewise, along the same direction. The nominal thickness is that of a layer that holds the conductor's atoms at the bulk's mean volume for an atom. The excess energy is at 0 K, over as much of the bulk crystal as its atoms make. 1 fΩ m² is 10⁻¹⁵ Ω m², and one quantum is 77.5 µS.", "structure_found_by": "It's a flat cut through the crystal. It keeps r²SCAN's bulk lattice along its plane, in the shortest repeat. PBEsol relaxed all its atoms, both as cut and from a shaken start with no symmetry. The shaken one ended no lower, to within 4 meV, so r²SCAN then relaxed the other. Longer repeats and other packings weren't searched, so it needn't be the lowest form, and a real film might reconstruct or break up. r²SCAN's relaxation has 0.1 eV of smearing, and k-points that span 40 Å or more. With those it also tried a start with parallel moments and one with mixed signs. No moment of 0.1 μB stayed that lowers the cell by 3 meV, so the final runs start with no spin.", "tests": "Our sums gave free electrons' exact conductance within 1% in one, two and three dimensions, but they can miscount at a node or a small gap, usually upwards, unless the mesh there is very fine. Several metals' bulk conductances are within about 1% of those that a second code, our DFT code, gave by another method, and CoSi's and CuAl2's within 3%. A finer mesh moved most tested bulks' by at most about 1%. In seven films, of Cu, Ru, Mo, NiAl, MoP, CoSi and NbAs, a cutoff of 600 eV, 5 Å more vacuum, denser k-points or a finer mesh for the bands moved r²SCAN's conductance by at most 1.1%, its excess energy by 0.4% and its work function by 0.03 eV (0.7%). ", "lab_check": "The conductance hasn't been checked against measurements. The work functions missed our check, on 24 clean faces of ten elements, in films of 1.5 nm or more, against Derry, Kern and Worth's recommended values (as arXiv:1902.07811 quotes them). On average r²SCAN's were 0.28 eV (5.9%) off, PBEsol's 0.20 eV (4.2%) and RPBE's 0.41 eV (8.7%), mostly too low, where our mark was 5%. Their changes between faces were 38 to 43% off, against a mark of 35%, though about 89% had the right sign.", "results": {"r²SCAN": {"ballistic_conductance_along": {"[1-1-1]": {"in_quanta_of_2e2_over_h_per_nm_of_width": 14.8, "per_area_of_the_cross_section_per_fOhm_m2": 1.28, "the_bulk's_per_fOhm_m2": 0.834, "over_the_bulk's": 1.53, "quanta_with_the_chemical_potential_shifted_by_eV": {"-0.2": 15.2, "-0.1": 15.1, "+0.1": 14.8, "+0.2": 16.0}, "conductivity_over_the_bulk's_if_all_states_had_one_lifetime": 1.21}, "[001]": {"in_quanta_of_2e2_over_h_per_nm_of_width": 16.0, "per_area_of_the_cross_section_per_fOhm_m2": 1.38, "the_bulk's_per_fOhm_m2": 0.875, "over_the_bulk's": 1.58, "quanta_with_the_chemical_potential_shifted_by_eV": {"-0.2": 15.8, "-0.1": 16.1, "+0.1": 15.9, "+0.2": 16.5}, "conductivity_over_the_bulk's_if_all_states_had_one_lifetime": 1.35}}, "density_of_states_at_the_chemical_potential_per_eV_and_atom_of_the_conductor": 0.626, "the_bulk's_density_of_states": 0.37, "work_function_eV": 4.86, "excess_energy_eV_per_atom": 0.783, "excess_energy_per_nominal_surface_J_m2": 3.53}, "PBEsol": {"lengths_scaled_by": 0.9949, "ballistic_conductance_along": {"[1-1-1]": {"in_quanta_of_2e2_over_h_per_nm_of_width": 15.7, "per_area_of_the_cross_section_per_fOhm_m2": 1.36, "the_bulk's_per_fOhm_m2": 0.953, "over_the_bulk's": 1.43, "quanta_with_the_chemical_potential_shifted_by_eV": {"-0.2": 15.9, "-0.1": 15.9, "+0.1": 16.6, "+0.2": 17.8}, "conductivity_over_the_bulk's_if_all_states_had_one_lifetime": 1.15}, "[001]": {"in_quanta_of_2e2_over_h_per_nm_of_width": 16.6, "per_area_of_the_cross_section_per_fOhm_m2": 1.44, "the_bulk's_per_fOhm_m2": 0.989, "over_the_bulk's": 1.46, "quanta_with_the_chemical_potential_shifted_by_eV": {"-0.2": 16.5, "-0.1": 16.7, "+0.1": 17.1, "+0.2": 18.0}, "conductivity_over_the_bulk's_if_all_states_had_one_lifetime": 1.27}}, "density_of_states_at_the_chemical_potential_per_eV_and_atom_of_the_conductor": 0.673, "the_bulk's_density_of_states": 0.442, "work_function_eV": 4.92, "excess_energy_eV_per_atom": 0.785, "excess_energy_per_nominal_surface_J_m2": 3.57}, "RPBE": {"lengths_scaled_by": 1.008, "ballistic_conductance_along": {"[1-1-1]": {"in_quanta_of_2e2_over_h_per_nm_of_width": 15.1, "per_area_of_the_cross_section_per_fOhm_m2": 1.29, "the_bulk's_per_fOhm_m2": 0.862, "over_the_bulk's": 1.5, "quanta_with_the_chemical_potential_shifted_by_eV": {"-0.2": 15.4, "-0.1": 15.4, "+0.1": 15.7, "+0.2": 17.0}, "conductivity_over_the_bulk's_if_all_states_had_one_lifetime": 1.19}, "[001]": {"in_quanta_of_2e2_over_h_per_nm_of_width": 16.1, "per_area_of_the_cross_section_per_fOhm_m2": 1.38, "the_bulk's_per_fOhm_m2": 0.901, "over_the_bulk's": 1.53, "quanta_with_the_chemical_potential_shifted_by_eV": {"-0.2": 15.7, "-0.1": 16.2, "+0.1": 16.4, "+0.2": 17.2}, "conductivity_over_the_bulk's_if_all_states_had_one_lifetime": 1.32}}, "density_of_states_at_the_chemical_potential_per_eV_and_atom_of_the_conductor": 0.695, "the_bulk's_density_of_states": 0.428, "work_function_eV": 4.68, "excess_energy_eV_per_atom": 0.699, "excess_energy_per_nominal_surface_J_m2": 3.1}, "PBEsol+SOC": {"lengths_scaled_by": 0.9949, "ballistic_conductance_along": {"[1-1-1]": {"in_quanta_of_2e2_over_h_per_nm_of_width": 14.7, "per_area_of_the_cross_section_per_fOhm_m2": 1.27, "the_bulk's_per_fOhm_m2": 0.869, "over_the_bulk's": 1.46, "quanta_with_the_chemical_potential_shifted_by_eV": {"-0.2": 14.7, "-0.1": 14.9, "+0.1": 15.9, "+0.2": 15.7}, "conductivity_over_the_bulk's_if_all_states_had_one_lifetime": 1.14}, "[001]": {"in_quanta_of_2e2_over_h_per_nm_of_width": 15.0, "per_area_of_the_cross_section_per_fOhm_m2": 1.3, "the_bulk's_per_fOhm_m2": 0.89, "over_the_bulk's": 1.46, "quanta_with_the_chemical_potential_shifted_by_eV": {"-0.2": 14.9, "-0.1": 15.2, "+0.1": 16.0, "+0.2": 15.9}, "conductivity_over_the_bulk's_if_all_states_had_one_lifetime": 1.2}}, "density_of_states_at_the_chemical_potential_per_eV_and_atom_of_the_conductor": 0.696, "the_bulk's_density_of_states": 0.411}}, "agreement_on_the_conductance_per_area": {"[1-1-1]": {"range_across_methods_as_percent_of_their_mean": 7, "it_is": "above the bulk's in every method"}, "[001]": {"range_across_methods_as_percent_of_their_mean": 10, "it_is": "above the bulk's in every method"}}, "inside_the_film": {"about": "In r²SCAN. The shares of the conductance along [1-1-1] weigh each state by its projections on the atoms' spheres, which favour d orbitals.", "layers": 4, "spacings_of_the_top_layers_in_the_bulk_and_here_A": [[2.244, 2.165], [2.244, 2.262], [2.244, 2.165]], "percent_of_the_conductance_by_layer_from_the_top": [["W", 32.9], ["W", 17.1], ["W", 17.1], ["W", 32.9]]}, "structure_in_r²SCAN": {"repeat_A": [[2.7477, 0.0, 0.0], [-0.9159, 2.5906, 0.0]], "currents'_directions": {"[1-1-1]": [1.0, 0.0, 0.0], "[001]": [0.577, 0.816, 0.0]}, "atoms_A": [["W", 0.916, 1.295, 7.554], ["W", 0.0, 0.0, 9.719], ["W", 0.916, 1.295, 11.981], ["W", 0.0, 0.0, 14.146]]}, "run_times": ["r²SCAN relaxation of a bulk crystal, in VASP, 2 runs (1 atoms): 13 to 32 s each on 16 vCPUs (AMD EPYC, Intel Xeon).", "r²SCAN bands of a bulk crystal, in VASP (1 atoms): 272 s on 16 vCPUs (AMD EPYC).", "PBEsol relaxation of a bulk crystal, in VASP, 2 runs (1 atoms): 5 to 12 s each on 16 vCPUs (AMD EPYC).", "PBEsol bands of a bulk crystal, in VASP (1 atoms): 67 s on 16 vCPUs (Intel Xeon).", "RPBE relaxation of a bulk crystal, in VASP, 2 runs (1 atoms): 11 to 16 s each on 16 vCPUs (AMD EPYC, Intel Xeon).", "RPBE bands of a bulk crystal, in VASP (1 atoms): 48 s on 16 vCPUs (Intel Xeon).", "PBEsol bands with spin–orbit coupling of a bulk crystal, in VASP (1 atoms): 193 s on 16 vCPUs (Intel Xeon).", "PBEsol relaxation of a film, in VASP, 2 runs (4 atoms): 76 to 103 s each on 16 vCPUs (AMD EPYC).", "r²SCAN relaxation of a film, in VASP (4 atoms): 216 s on 16 vCPUs (Intel Xeon).", "r²SCAN single point of a film, in VASP, 2 runs (4 atoms): 158 to 228 s each on 16 vCPUs (Intel Xeon).", "r²SCAN bands of a film, in VASP (4 atoms): 1,770 s on 16 vCPUs (AMD EPYC).", "r²SCAN single point of a bulk crystal, in VASP (1 atoms): 51 s on 16 vCPUs (Intel Xeon).", "PBEsol bands of a film, in VASP (4 atoms): 736 s on 16 vCPUs (AMD EPYC).", "PBEsol single point of a bulk crystal, in VASP (1 atoms): 38 s on 16 vCPUs (Intel Xeon).", "RPBE bands of a film, in VASP (4 atoms): 478 s on 16 vCPUs (Intel Xeon).", "RPBE single point of a bulk crystal, in VASP (1 atoms): 40 s on 16 vCPUs (Intel Xeon).", "PBEsol bands with spin–orbit coupling of a film, in VASP (4 atoms): 2,309 s on 16 vCPUs (AMD EPYC)."]}